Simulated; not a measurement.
{"formula": "TcC4H6S4", "space_group": "C2/m", "property": "Bader charges", "method": {"name": "r²SCAN+rVV10, with Bader's analysis of the density", "program": "our DFT code", "known_error": "In our tests on over 100 crystals, our DFT code's and VASP's mean charges of an element differed by 0.01 e in the median, and by about 0.3 e at most, in perchlorates, where our DFT code's match a calculation with all the electrons."}, "notes": ["Sites are numbered by element in the order of the structure's list, and are given only where an element's atoms differ by 0.05 e or more.", "A Bader charge is not an oxidation state: in a salt it's usually smaller, and in an alloy it also counts how the atoms share the space.", "Our own script averages the atoms' charges, and gives any maximum of the density on a bond between two like atoms of a non-metal or metalloid to those atoms."], "caution": "The crystal's structure or ground state is in some doubt; see the notes after the results.", "structure": {"cell": {"a": 14.106, "b": 7.622, "c": 8.957, "beta": 126.62}, "sites": [["Tc", "4i", 0.1008, 0, 0.162], ["C", "4i", 0.3213, 0, 0.6089], ["C", "4i", 0.3791, 0, 0.5313], ["C", "8j", 0.123, 0.099, 0.8091], ["H", "4i", 0.3667, 0, 0.7583], ["H", "4i", 0.4749, 0, 0.6139], ["H", "8j", 0.0714, 0.1532, 0.6687], ["H", "8j", 0.2121, 0.1524, 0.8842], ["S", "4i", 0.1702, 0, 0.4691], ["S", "4i", 0.2996, 0, 0.2933], ["S", "8j", 0.0576, 0.1914, 0.9177]], "relaxed_in": "r²SCAN+rVV10", "starting_structure": "a measured one from the Crystallography Open Database"}, "values": {"mean_charges_e": {"Tc": 1.0, "C": -0.16, "H": 0.08, "S": -0.21}, "charges_of_unlike_sites_e": {"C1": -0.22, "C2": -0.22, "C3": -0.1, "S1": -0.14, "S2": -0.18, "S3": -0.25}, "mean_basin_volumes_Å3": {"Tc": 14.6, "C": 10.4, "H": 6.3, "S": 24.7}}, "ground_state": {"method": "r²SCAN+rVV10", "program": "our DFT code", "energy_above_hull_meV_per_atom": 132, "magnetic_order": "none"}, "notes_on_the_results": {"notes": ["The remaining notes are on the crystal's structure and ground state.", "Its volume ends 8% smaller and its cell's b ends 8% shorter than in the measured structure from which it began. The calculation leaves out thermal and zero-point expansion.", "In our tests on crystals of molecules, so narrow a gap in r²SCAN+rVV10 was typically 25 to 40% narrower than HSE06's."]}, "run_times": {"this_property": ["Our DFT code, r²SCAN+rVV10 single point with Bader charges (30 atoms, 120 k-points): 20 s on 16 vCPUs (AMD EPYC)."]}}